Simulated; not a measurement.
{"formula": "NiPdAu2Bi6", "space_group": "P2_1/c", "property": "relaxed structure and formation energy", "method": {"name": "r²SCAN+rVV10", "program": "dft"}, "notes": ["A learned potential took the relaxation's first steps, and DFT finished it. No distortion of lower symmetry was looked for, except any that an order of spins or orbitals brings, so the crystal may be unstable against one.", "The hull is built from a list of measured and predicted phases of these elements, in the same method. Most of those were relaxed by a learned potential and then loosely by DFT, which in a few left the potential's cell as it was.", "In our tests the cohesive energies of 22 transition metals missed by 0.4 eV per atom on average, and a compound carries its elements' errors in proportion.", "Without spin–orbit coupling, which lowers free atoms of Tl, Pb, Bi and Po, the cohesive energy is too high.", "The states at the Fermi level are averaged over about 0.1 eV.", "A label such as Bi1 counts that element's sites, in the structure's order.", "Our list of phases has no other structure of this formula, so none was compared."], "values": {"formation_energy_eV_per_atom": -0.021, "energy_above_hull_meV_per_atom": 52, "cohesive_energy_eV_per_atom": 3.25, "band_gap_eV": 0.0, "states_at_fermi_level_per_eV_per_atom": 0.46, "unenhanced_sommerfeld_coefficient_mJ_per_K2_per_mol_of_atoms": 1.09, "density_g_per_cm3": 12.25, "volume_Å3_per_atom": 24.58, "magnetic_order": "none", "formation_energy_with_spin_orbit_eV_per_atom": 0.031, "band_gap_with_spin_orbit_eV": 0.0, "states_at_fermi_level_with_spin_orbit_per_eV_per_atom": 0.48, "dimensions_of_bonding": 3, "is_polar": false, "nearest_neighbours_Å": {"Ni–Bi": 2.63, "Pd–Bi": 2.8, "Au–Bi": 2.83}, "neighbours": {"Ni": "6 Bi (2 at 2.63, 2 at 2.64 and 2 at 2.67 Å) [octahedron, angles 84 to 96°]", "Pd": "6 Bi (2 at 2.80, 2 at 2.89 and 2 at 2.91 Å) and 2 Au at 2.97 Å", "Au": "7 Bi at 2.83 to 3.22 Å and 1 Pd at 2.97 Å", "Bi1": "1 Ni at 2.63 Å, 1 Pd at 2.89 Å and 2 Au at 2.92 and 2.94 Å", "Bi2": "1 Ni at 2.67 Å, 2 Au at 2.91 and 3.22 Å, 1 Pd at 2.91 Å and 1 Bi at 3.34 Å", "Bi3": "1 Ni at 2.64 Å, 1 Pd at 2.80 Å, 3 Au (1 at 2.83, 1 at 3.05 and 1 at 3.13 Å) and 1 Bi at 3.34 Å"}, "shortest_distances_of_other_pairs_Å": {"Ni–Au": 3.83}, "lowest_mixture_of_other_formulas": [{"formula": "PdAuBi2", "space_group": "P-3m1", "share_of_atoms": 0.4, "formation_energy_eV_per_atom": -0.178, "structure_is_from": "OQMD"}, {"formula": "AuBi2", "space_group": "Pa-3", "share_of_atoms": 0.3, "formation_energy_eV_per_atom": -0.003, "structure_is_by_analogy": true}, {"formula": "NiBi2", "space_group": "Pnnm", "share_of_atoms": 0.3, "formation_energy_eV_per_atom": -0.003, "structure_is_by_analogy": true}], "energy_above_that_mixture_meV_per_atom": 52}, "structure": {"cell": {"a": 7.368, "b": 6.834, "c": 11.885, "beta": 124.77}, "sites": [["Ni", "2a", 0, 0, 0], ["Pd", "2d", 0.5, 0, 0.5], ["Au", "4e", 0.3448, 0.1626, 0.8093], ["Bi", "4e", 0.0701, 0.5099, 0.743], ["Bi", "4e", 0.2245, 0.6632, 0.0805], ["Bi", "4e", 0.3792, 0.1714, 0.0843]], "relaxed_in": "r²SCAN+rVV10", "before_relaxation": {"source": "a calculated one from the Alexandria database", "space_group": "P2_1/c", "cell": {"a": 7.518, "b": 6.858, "c": 12.055, "beta": 124.45}, "sites": [["Ni", "2a", 0, 0, 0], ["Pd", "2d", 0.5, 0, 0.5], ["Au", "4e", 0.3413, 0.1632, 0.8012], ["Bi", "4e", 0.0708, 0.5127, 0.7451], ["Bi", "4e", 0.2265, 0.6592, 0.0816], ["Bi", "4e", 0.3741, 0.1673, 0.0778]]}}, "notes_on_the_results": {"notes": ["The values with spin–orbit coupling rest on a further run, with no atom moved. All the others leave it out. In our tests on four compounds of Pb, formation energies lay 0.12 eV per atom below measured enthalpies on average without the coupling, and 0.03 below with it. The coupling's change in the states at the Fermi level is only rough, above all near a band's edge, since its tetrahedra aren't corrected for the bands' curvature.", "The formation energy is relative to ferromagnetic fcc Ni, fcc Pd (ferromagnetic in r²SCAN+rVV10, unlike the real metal; the moments lower that metal by about 10 meV per Pd atom), fcc Au and rhombohedral Bi.", "No lower state came from starting with parallel or opposed spins."], "on_the_method": {"known_error": "On compounds with a large volume per atom in our tests, it missed measured formation enthalpies by 0.06 eV per atom and volumes by 1.7% on average. Its competing phases and elements may have used any of our builds. Put on one zero, their energies agreed within 0.13 meV per atom in nine of ten, but about one magnetic run in fifty ended in another state."}}, "run_times": {"relaxation_and_ground_state": ["The learned potential PET-OMat, first guess at the structure, which DFT may not use (20 atoms): 7 s on 4 vCPUs (AMD EPYC).", "r²SCAN+rVV10 single point, 13 runs: from 14 s (20 atoms, 72 k-points, light settings) to 1.8 min (40 atoms, 36 k-points, spin-polarised, light settings) on 16 vCPUs (Intel Xeon), summing to 9.1 min.", "r²SCAN+rVV10 relaxation, 2 runs (20 atoms): 28 s (72 k-points, 6 steps) and 81 s (200 k-points, 4 steps) on 16 vCPUs (Intel Xeon).", "r²SCAN+rVV10 single point with band energies (20 atoms, 96 k-points, bands at 154 k-points): 62 s on 16 vCPUs (Intel Xeon).", "r²SCAN+rVV10 single point with density of states (20 atoms, 48 k-points, 384-point k-mesh for the density of states): 21 s on 16 vCPUs (AMD EPYC).", "r²SCAN+rVV10+SOC single point with density of states (20 atoms, 48 k-points, 384-point k-mesh for the density of states): 3.0 min on 16 vCPUs (Intel Xeon).", "Together these used 4.1 vCPU-hours."]}}